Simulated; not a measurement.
{"formula": "PbPtTeO6", "space_group": "P-31c", "property": "relaxed structure and formation energy", "method": {"name": "r²SCAN", "program": "dft", "known_error": "On oxides and halides in our tests, it missed measured formation enthalpies by 0.07 eV per atom and volumes by 1% on average. Its competing phases and elements may have used any of our builds. Put on one zero, their energies agreed within 0.13 meV per atom in nine of ten, but about one magnetic run in fifty ended in another state."}, "notes": ["A learned potential took the relaxation's first steps, and DFT finished it. No distortion of lower symmetry was looked for, except any that an order of spins or orbitals brings, so the crystal may be unstable against one.", "The values with spin–orbit coupling rest on a further run, with no atom moved. All the others leave it out. In our tests on four compounds of Pb, formation energies lay 0.12 eV per atom below measured enthalpies on average without the coupling, and 0.03 below with it.", "The hull is built from a list of measured and predicted phases of these elements, in the same method. Most of those were relaxed by a learned potential and then loosely by DFT, which in a few left the potential's cell as it was.", "In our tests the cohesive energies of 22 transition metals missed by 0.4 eV per atom on average, and a compound carries its elements' errors in proportion.", "Without spin–orbit coupling, which lowers free atoms of Tl, Pb, Bi and Po, the cohesive energy is too high.", "The formation energy is relative to fcc Pb, fcc Pt, trigonal Te and O₂ molecules.", "Our list of phases has no other structure of this formula, so none was compared.", "In our tests on compounds of Rh, Ir, Pd, Pt or Au with oxygen or a halogen, the gap in r²SCAN was typically 30 to 50% narrower than HSE06's, which may itself be too wide.", "With spin–orbit coupling a gap in r²SCAN is usually too narrow, so it needn't be nearer the real one than the gap without."], "structure": {"cell": {"a": 5.249, "c": 10.859}, "sites": [["Pb", "2b", 0, 0, 0], ["Pt", "2c", "1/3", "2/3", 0.25], ["Te", "2d", "2/3", "1/3", 0.25], ["O", "12i", 0.0091, 0.3742, 0.6505]], "relaxed_in": "r²SCAN", "before_relaxation": {"source": "a calculated one from the Alexandria database", "space_group": "P-31c", "cell": {"a": 5.322, "c": 10.921}, "sites": [["Pb", "2b", 0, 0, 0], ["Pt", "2c", "1/3", "2/3", 0.25], ["Te", "2d", "2/3", "1/3", 0.25], ["O", "12i", 0.008, 0.3743, 0.6493]]}}, "values": {"formation_energy_eV_per_atom": -1.042, "energy_above_hull_meV_per_atom": 0, "cohesive_energy_eV_per_atom": 4.13, "band_gap_eV": 2.1, "gap_is_direct": false, "least_direct_gap_eV": 2.19, "density_g_per_cm3": 8.02, "volume_Å3_per_atom": 14.4, "magnetic_order": "none", "formation_energy_with_spin_orbit_eV_per_atom": -1.006, "band_gap_with_spin_orbit_eV": 1.99, "least_direct_gap_with_spin_orbit_eV": 2.06, "dimensions_of_bonding": 3, "is_polar": false, "nearest_neighbours_Å": {"Te–O": 1.95, "Pt–O": 2.02, "Pb–O": 2.54}, "neighbours": {"Pb": "6 O at 2.54 Å [PbO₆ octahedron, angles 83 to 97°]", "Pt": "6 O at 2.02 Å [PtO₆ octahedron, angles 79 to 94°]", "Te": "6 O at 1.95 Å [TeO₆ octahedron, angles 82 to 94°]", "O": "1 Te at 1.95 Å, 1 Pt at 2.02 Å (Te–O–Pt 100°) and 1 Pb at 2.54 Å"}, "lowest_mixture_of_other_formulas": [{"formula": "PbTeO4", "space_group": "C2/c", "share_of_atoms": 0.667, "formation_energy_eV_per_atom": -1.194, "structure_is_from": "OQMD"}, {"formula": "PtO2", "space_group": "Pnnm", "share_of_atoms": 0.333, "formation_energy_eV_per_atom": -0.625, "structure_is_from": "the Materials Project"}], "energy_above_that_mixture_meV_per_atom": -38}, "notes_on_the_results": {"notes": ["Through its 6 O, Pb shares corners with 6 Pt and 6 Te. Through its 6 O, Pt shares edges with 3 Te, and corners with 6 Pb. Through its 6 O, Te shares edges with 3 Pt, and corners with 6 Pb.", "The relaxed crystal is itself among the listed phases, one from Alexandria.", "No moments survive from a start with parallel spins.", "The band gap is indirect, from a point near k = (0.66, −0.31, 0.27) to a point near k = (0.39, 0.21, 0.28). At their nearest, the two edges' k-points lie 0.28 Å⁻¹ apart. The least direct gap lies at a point near k = (0.62, −0.25, 0.42). Here k is in the reciprocal axes of the conventional cell."]}, "run_times": {"relaxation_and_ground_state": ["The learned potential PET-MAD, first guess at the structure, which DFT may not use (18 atoms): 10 s on 4 vCPUs (AMD EPYC).", "r²SCAN single point, 3 runs (18 atoms): from 4 s (32 k-points) to 11 s (196 k-points) on 4 vCPUs (AMD EPYC), summing to 22 s.", "r²SCAN relaxation (18 atoms, 48 k-points, 5 steps): 8 s on 4 vCPUs (AMD EPYC).", "r²SCAN single point with band energies, 2 runs (18 atoms, 48 k-points): 8 s (bands at 37 k-points) and 9 s (bands at 42 k-points) on 4 vCPUs (AMD EPYC).", "r²SCAN single point with band energies (18 atoms, 48 k-points, bands at 43 k-points): 7 s on 16 vCPUs (Intel Xeon).", "r²SCAN+SOC single point with band energies, 2 runs (18 atoms, 32 k-points): 12 s (bands at 12 k-points) and 17 s (with a search for the band edges over many further k-points) on 16 vCPUs (Intel Xeon).", "Together these used 13 vCPU-minutes."]}}